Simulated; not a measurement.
{"film": "amorphous Ga₂O₃", "defect": "an oxygen vacancy", "method": "Plane-wave PAW DFT in VASP 6.6.1, with the potentials In_d, Ga_d_GW, Zn, O and H, at 450 eV, in a periodic amorphous cell of about 72 metal atoms, made self-consistent at the one k-point (¼, ¼, ¼). Each run begins with a rough one in PBEsol, which in a charged cell gives a BRMIX warning, as it starts from neutral atoms. Every run is a single point at a structure that r²SCAN relaxed in our DFT code, in a cell that a learned potential had quenched. A defect's structure is a minimum from a search about one site. It needn't be the lowest there, nor its charge the stable one. The cell has one defect for about 100 O, and a uniform background cancels any charge. Its O are matched to the perfect film's by the least movement, which also names any vacant site, and a distance from the defect is from the nearest of that site and its H. r²SCAN and LAK are meta-GGAs, and HSE06 is a screened hybrid. A quadrupole coupling, as NMR sees it, is C_Q = eQV_zz/h, where V_zz is the largest principal value in size of the electric field gradient at the nucleus, with the atoms at rest and no spin. η is that tensor's asymmetry, from 0 to 1, and near 1 the sign of C_Q means little. Q is 2.85783 for ²H, −25.58 for ¹⁷O, 772 for ¹¹⁵In, 107 for ⁷¹Ga and 122 for ⁶⁷Zn, in mb (Pyykkö, Mol. Phys. 116, 1328, 2018), the last good to 8%. The cores are frozen, so their polarisation is left out. The atoms described are any H, any hydroxyl's O, the nearest metal to any H on metal and, where electrons are trapped, the nearby metal or pair of metals whose spheres gain most s electrons in r²SCAN. Beside an H, those must also match the metals that hold the electrons in our DFT code. If that leaves no O or no metal, the most changed one is added, which is that within 4 Å whose 1s level the defect moves most, up or down. In, Ga and Zn count as bonded to O within 2.65, 2.35 and 2.5 Å, and to H within 2.45, 2.2 and 2.25, and H to O within 1.3.", "film's_making": "The film is modelled by 8 cubic, periodic and stoichiometric cells of 180 atoms, with no surface and no hydrogen of their own. A learned potential cooled each from a melt, at 10 K/ps from 1,900 to 700 K, at no pressure. r²SCAN relaxed the cells to zero pressure, though a cube keeps a shear stress of about 1 GPa, and aged them: it put a vacancy (neutral, and +2) or a proton at each O, or a hydride beside each metal atom, relaxed, undid that and relaxed again, and kept any form that was over 0.04 eV lower with no O–O or metal–metal bond. A wider search can still find lower ones. A sputtered or ALD film isn't made so, and its structure may differ.", "known_errors": "Against PySCF's r²SCAN with all electrons in 11 small molecules, the gradients at In, Ga and Zn were on average 10 to 12% too small with the usual potentials, and 2 to 4% with semicore ones, which free the next s and p shells. With either they were about 4% too small at O, and 3% too large at H. In four cells of amorphous InGaZnO₄, semicore potentials raised In's by 10%, Ga's by 9% and Zn's by 4%. No value here is corrected for that. In five defects' cells with the usual potentials, a cutoff of 600 eV or four k-points moved an element's in r²SCAN by under 1% on average. No larger cell was tried, and no second code has repeated a film.", "lab_check": "Against seven measured couplings of Zn, Ga and O in crystalline oxides and hydroxides, r²SCAN's median miss was 20%, which misses our bar of 15%, LAK's 20% and HSE06's 18%. r²SCAN's were 20 to 26% too small at three Ga, 43% at the one Zn, and up to 17% too large at three O. With semicore potentials, which we tried afterwards, its median miss was 18%. We found none at In or H, or in a film.", "series": "Quadrupole couplings: oxygen vacancies in amorphous Ga₂O₃", "cell": {"name": "cell 6, site 126", "atoms_with_no_defect": "Ga72 O108", "side_Å": 12.91, "film's_density_g/cm³": 5.26}, "charge": "+2", "metals_about_the_vacant_site_in_the_perfect_film": "Ga3", "atoms_within_4_Å_of_the_defect_or_described_below,_by_their_numbers_in_this_cell,_xyz_in_Å": "the vacant site: 0.00 0.00 0.00; O 118: 0.59 -0.08 -1.72; Ga 45: 1.19 1.43 -0.69; Ga 52: -0.50 -1.54 -1.55; Ga 49: -0.48 -0.93 2.33; O 122: 0.40 2.53 0.60; O 168: -2.23 -1.20 -0.99; O 78: -2.06 -0.21 1.84; O 136: 0.49 0.64 2.74; O 133: 0.75 -2.20 1.85; O 124: 0.50 -2.93 -0.90; Ga 60: -3.12 -0.19 0.35; O 123: 3.00 1.09 -0.48; O 148: -2.91 1.50 -0.33; O 163: 0.87 2.35 -2.22; Ga 28: -0.10 2.42 2.41; Ga 22: 0.76 0.65 -3.55; Ga 30: 0.05 -3.65 0.86; O 138: 3.21 -1.76 -0.99; O 103: -1.85 -3.41 0.77", "nuclei": [{"nucleus": "¹⁷O of atom 118", "is": "the most changed O within 4 Å", "neighbours_(and_how_many_O_each_metal_has)": "Ga at 1.83 Å (4 O), Ga at 1.92 Å (4 O), Ga at 1.98 Å (5 O)", "from_the_defect_Å": 1.82, "in_the_perfect_film": "Ga at 1.81 Å (4 O), Ga at 1.86 Å (5 O), Ga at 2.15 Å (5 O)", "moved_from_there_Å": 0.64, "in_the_perfect_film_in_r²SCAN": {"C_Q_MHz": 3.57, "η": 0.76}, "C_Q_MHz": {"r²SCAN": 6.49, "LAK": 6.15, "HSE06": 6.66}, "η": {"r²SCAN": 0.13, "LAK": 0.1, "HSE06": 0.14}}, {"nucleus": "⁷¹Ga of atom 45", "is": "the most changed metal within 4 Å", "neighbours": "O at 1.81, 1.85, 1.88 and 1.92 Å; nearest metal Ga at 2.99 Å", "from_the_defect_Å": 1.99, "in_the_perfect_film": "O at 1.82, 1.86, 1.92, 2.02 and 2.15 Å; nearest metal Ga at 3.06 Å", "moved_from_there_Å": 0.18, "in_the_perfect_film_in_r²SCAN": {"C_Q_MHz": -21.5, "η": 0.68}, "C_Q_MHz": {"r²SCAN": 17.1, "LAK": 17.1, "HSE06": 17.9}, "η": {"r²SCAN": 0.62, "LAK": 0.61, "HSE06": 0.6}}], "other_atoms_within_4_Å": {"columns": "the atom (and its neighbours), its distance from the defect in Å, C_Q in MHz in the perfect film in r²SCAN, the same here in r²SCAN, LAK and HSE06, and η here in r²SCAN", "rows": ["Ga 52 (4 O, was 5 O) 2.24 -11.8 14.5 14.5 14.9 0.31", "Ga 49 (4 O) 2.55 11.8 32.8 32.8 33.7 0.70", "O 122 (Ga3) 2.63 5.92 6.32 5.87 6.55 0.63", "O 168 (Ga3) 2.72 6.30 6.94 6.58 7.10 0.34", "O 78 (Ga3) 2.77 5.72 6.65 6.30 6.81 0.27", "O 136 (Ga3) 2.85 4.57 4.85 4.55 4.96 0.67", "O 133 (Ga3) 2.97 4.64 4.62 4.34 4.65 0.67", "O 124 (Ga3) 3.10 6.06 5.92 5.56 6.11 0.35", "Ga 60 (4 O) 3.14 8.1 12.2 12.4 12.6 0.38", "O 123 (Ga3) 3.22 6.31 6.15 5.74 6.35 0.48", "O 148 (Ga3) 3.29 5.43 4.93 4.54 5.14 0.37", "O 163 (Ga3, was Ga2) 3.34 -4.63 4.75 4.37 4.95 0.51", "Ga 28 (4 O) 3.41 -21.7 18.4 18.6 19.0 0.71", "Ga 22 (5 O, was 4 O) 3.69 -18.9 11.4 11.4 11.6 0.73", "Ga 30 (5 O) 3.75 19.0 -19.9 -19.9 -20.6 0.70", "O 138 (Ga3) 3.80 5.60 5.81 5.36 6.02 0.51", "O 103 (Ga3) 3.96 5.44 5.14 4.84 5.27 0.23"]}, "run_times": ["r²SCAN ground state, with core levels and field gradients, in VASP, 2 runs (179 to 180 atoms): 647 to 747 s each on 16 vCPUs (AMD EPYC, Intel Xeon).", "LAK ground state, with core levels and field gradients, in VASP (179 atoms): 905 s on 16 vCPUs (Intel Xeon).", "HSE06 ground state, with core levels and field gradients, in VASP (179 atoms): 3,247 s on 16 vCPUs (Intel Xeon)."]}